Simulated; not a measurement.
{"formula": "Be2GeSiN4", "space_group": "I-4", "property": "surface energy and band edges", "of": {"face": "(1 0 1)", "terminations": ["N, with Ge at 0.46 Å, N at 0.95 Å and Si at 1.39 Å beneath it as cut", "Be, with N at 0.52 Å beneath it as cut"]}, "method": {"name": "r²SCAN on a slab", "program": "dft"}, "notes": ["The cut breaks 15.8 Be–N (1.76 to 1.78 Å) and 5.3 Ge–N (1.85 Å) bonds per nm², for the two new faces together.", "The slab's two sides differ, so its energy and stress are their means, and any pair of numbers is in the order of the terminations.", "The slab is bare and stoichiometric. A learned potential (PET-OMat) chose its cut.", "The remaining notes are on the crystal's structure and ground state.", "The gap in r²SCAN is typically 20 to 30% too narrow, by our tests."], "caution": "Some of these results are doubtful; see the notes after them.", "structure": {"cell": {"a": 4.115, "c": 8.267}, "sites": [["Be", "2a", 0, 0, 0], ["Be", "2c", 0, 0.5, 0.25], ["Ge", "2b", 0, 0, 0.5], ["Si", "2d", 0, 0.5, 0.75], ["N", "8g", 0.2377, 0.2441, 0.8704]], "relaxed_in": "r²SCAN", "starting_structure": "a calculated one from the Open Quantum Materials Database", "slab": {"atoms": 40, "thickness_A": 18.4, "surface_cell": {"a": 4.11, "b": 5.05, "gamma": 114.0}}}, "values": {"mean_surface_energy_J_per_m2": null, "ionisation_energy_eV": null, "electron_affinity_eV": null}, "ground_state": {"method": "r²SCAN", "program": "dft", "energy_above_hull_meV_per_atom": 7, "magnetic_order": "none"}, "notes_on_the_results": {"notes": ["As cut, the slab has an electric field inside, from a polar cut or from charge that passes between its sides, and it wasn't relaxed. Another termination of this face needn't have one. Such a field tilts a slab's levels, and makes its energy depend on its thickness. So its figures are unreliable, and none is given as a value."], "on_the_method": {"known_error": "None applies, since it gives no value."}}, "run_times": {"this_property": ["The learned potential PET-OMat, first guess at the structure, which DFT may not use (8 atoms): 9 s on 4 vCPUs (Intel Xeon).", "The learned potential PET-OMat, screening and relaxations of candidate slabs, 5 runs (at most 128 atoms): from 48 s (1 face) to 8.4 min (14 faces) on 16 vCPUs, summing to 13 min.", "r²SCAN single point, 25 runs: from 14 s (40 atoms, 25 k-points, cell with vacuum) to 8.0 min (128 atoms, 64 k-points, cell with vacuum) on 16 vCPUs, summing to 34 min.", "r²SCAN single point, 11 runs: from 6 s (8 atoms, 144 k-points) to 40 s (64 atoms, 10 k-points, cell with vacuum) on 4 vCPUs, summing to 3.1 min.", "r²SCAN relaxation in a fixed cell (32 atoms, 16 k-points, cell with vacuum, 5 steps): 4 s on one H100 GPU.", "r²SCAN relaxation in a fixed cell, 3 runs (cell with vacuum, 5 steps): from 19 s (64 atoms, 8 k-points) to 53 s (96 atoms, 8 k-points) on 16 vCPUs (AMD EPYC), summing to 99 s.", "r²SCAN single point with band energies, 2 runs (cell with vacuum): 42 s (48 atoms, 16 k-points, bands at 38 k-points) and 97 s (96 atoms, 10 k-points, bands at 26 k-points) on 16 vCPUs (AMD EPYC).", "r²SCAN single point with band energies, 2 runs (8 atoms, bands at 1 k-point): 6 s (75 k-points) and 7 s (5×5×5 k-mesh) on 4 vCPUs (AMD EPYC).", "HSE06 single point with band energies (8 atoms, 75 k-points, bands at 1 k-point): 5 s on 16 vCPUs (AMD EPYC).", "HSE06 single point, 2 runs (cell with vacuum): 1.8 min (32 atoms, 9 k-points) and 10 min (64 atoms, 6 k-points) on 16 vCPUs (AMD EPYC).", "Together these used 17 vCPU-hours and 4 s of an H100.", "These runs were for 8 cuts of its faces together."]}}